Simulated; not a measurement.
{"formula": "Ni2AuSn2Sb2", "space_group": "R-3m", "property": "optical response and colour of a metal", "method": {"name": "r²SCAN", "program": "dft", "known_error": "In our tests on 21 metals, its reflectance near 633 nm missed the measured one by 4 percentage points in the median, but by 19 to 28 in copper, TiN and AuAl₂, and in an earlier test by 38 in VN."}, "notes": ["The spectrum is that of independent particles, without local fields or spin–orbit coupling. The free electrons' damping isn't calculated, but taken as 0.1 eV. The transitions between bands are smeared by 0.1 eV, and their lifetimes, which would smooth peaks and dips, are left out.", "A reflectance is a flat surface's at normal incidence, and the colour is that of its mirror reflection in daylight. They and ε are means over polarisations. The film is free-standing and has that mean ε, and the sunlight is AM1.5G. The sphere is far smaller than the wavelength, and a value for a range is a mean over photon energy.", "The lowest plasmon is taken as the first energy at which ε₁ rises through zero with an ε₂ under 2, or under 5 if that zero is sharp. The strongest peak of energy loss can lie far higher. Over 8 eV ε₁ often grazes zero, so the plasmon can be many eV wide, and another zero could have counted. Its energy hasn't been tested against measurement."], "values": {"unscreened_plasma_energy_of_free_electrons_eV": 5.69, "least_unscreened_plasma_energy_over_polarisations_eV": 4.86, "polarisation_of_plasmon_and_onset": "across c", "lowest_plasmon_eV": 15.01, "interband_onset_eV": null, "reflectance_percent": {"450 nm": 61, "550 nm": 63, "633 nm": 64, "650 nm": 64}, "permittivity_at_633_nm": {"ε1": -6.6, "ε2": 29}, "interband_ε2": {"0.5 eV": 71, "0.75 eV": 45, "1 eV": 31, "1.25 eV": 28, "1.5 eV": 29, "2 eV": 28, "3 eV": 17, "5 eV": 5.8}, "plasmonic_quality_−ε1/ε2_at_633_nm": 0.22, "colour_CIELAB": {"L*": 83, "a*": 0, "b*": 2, "C*": 2}, "sunlight_absorbed_by_an_opaque_piece_percent": 34, "daylight_through_a_10_nm_film_percent": 16, "width_of_hyperbolic_range_eV": 0.0, "absorption_of_a_small_sphere_in_water_um2_per_um3": {"400 to 700 nm": 12, "700 to 1350 nm": 4.3}, "mean_interband_ε2_from_800_to_2500_nm": 38}, "structure": {"cell": {"a": 4.304, "c": 26.498}, "sites": [["Ni", "6c", 0, 0, 0.1025], ["Au", "3a", 0, 0, 0], ["Sn", "6c", 0, 0, 0.3864], ["Sb", "6c", 0, 0, 0.2032]], "relaxed_in": "r²SCAN", "starting_structure": "a calculated one, made by putting other elements into a structure from the Materials Project or the Crystallography Open Database and relaxing it with the learned potential PET-OMat"}, "ground_state": {"method": "r²SCAN", "program": "dft", "energy_above_hull_meV_per_atom": 61, "magnetic_order": "none"}, "notes_on_the_results": {"notes": ["The free electrons' plasma energy is 5.69 eV (6.1 across c and 4.9 along c). The plasmon is given for light polarised across c, where the crystal conducts best. With the transitions between bands, the lowest plasmon lies at 15.01 eV, where that polarisation's ε₁ rises through zero and ε₂, with the free electrons' part, is 0.69.", "For light polarised across c, the ε₂ of the transitions between bands is already over 1 at 0.3 eV, the lowest energy that is looked at, so no onset is given. A clear window, in which it stays under 1 just above the plasmon, is looked for only where the plasmon lies under 5 eV.", "At 633 nm, depending on the polarisation, it reflects 66% across c and 62% along c, a contrast of 4 points.", "The absorption of a small sphere of it in water has no strong, clear peak between 0.5 and 5 eV, but rises to 83 μm² per μm³ by 5 eV. The sphere's plasmon needs ε₁ near −3.5 and a small ε₂.", "From 1.17 eV to 1.92 eV, ε₁ is negative for one polarisation and positive for another. But to count as hyperbolic it has to be larger in size than ε₂ in both, and no such range is 0.05 eV wide. Within that stretch it comes nearest at 1.48 eV, where ε is −7.2 + 28i across c and 6.5 + 32i along c."]}, "run_times": {"this_property": ["r²SCAN single point with independent-particle optics (7 atoms, 400 k-points, 110 bands, k·p interpolation between the k-points): 63 s on 4 vCPUs (AMD EPYC)."]}}